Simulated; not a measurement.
{"formula": "Cu6SnWS8", "space_group": "F-43m", "property": "point defect", "of": {"defect": "Sn on W's site"}, "method": {"name": "HSE06 supercell at one k-point, with the atoms held where r²SCAN left them after a search in PBEsol, and corrected for its size", "program": "VASP 6.6.1, with our DFT code for the band gap and the permittivities, and pydefect 0.10.1 for the correction", "known_error": "This sort of defect wasn't checked systematically, but donors' levels deeper than 0.1 eV were 0.3 eV from measured ones on average, and anion vacancies' 0.5 eV."}, "notes": ["Each charge's spin was chosen in PBEsol, at a k-point that splits degenerate levels, so a higher one may be the true one. Only the nearest neighbours are listed, so longer bonds may be left out.", "The remaining notes are on the crystal's structure and ground state.", "r²SCAN puts Cu's and Ag's filled d levels too high, so such a compound's gap is typically 0.6 to 1.1 eV too narrow, and can close."], "caution": "Some of these results are doubtful; see the notes after them.", "values": {"host_band_gap_eV": 1.6, "stable_charges": [0, -1, -2], "transition_levels": [{"charges": "0/-1", "above_valence_band_eV": 0.55, "below_conduction_band_eV": 1.05}, {"charges": "-1/-2", "above_valence_band_eV": 1.1, "below_conduction_band_eV": 0.51}]}, "structure": {"cell": {"a": 10.808}, "sites": [["Cu", "24f", 0.2515, 0, 0], ["Sn", "4c", 0.25, 0.25, 0.25], ["W", "4a", 0, 0, 0], ["S", "16e", 0.3803, 0.3803, 0.3803], ["S", "16e", 0.8795, 0.8795, 0.8795]], "relaxed_in": "r²SCAN", "starting_structure": "a calculated one from the Materials Cloud three-dimensional crystals database, as copied in the data set Massive Atomic Diversity"}, "ground_state": {"method": "r²SCAN", "program": "our DFT code", "energy_above_hull_meV_per_atom": 0, "magnetic_order": "none"}, "notes_on_the_results": {"notes": ["Charges from +2 to −2 were calculated, in a supercell of 64 atoms whose images lie 10.8 Å apart. There, at one mean-value k-point, away from Γ, VASP relaxed 14 defect structures with PBEsol, and then, with r²SCAN, the best at each charge that the defect held. A relaxation stops, often at its first step in the second functional, once it is predicted to gain under 4 meV more in the first or 8 meV in the second, and that gain is counted. One that runs out of steps may have up to 50 meV left. The size correction (after Kumagai and Oba) uses a static permittivity of 8.4.", "VASP then ran HSE06 on three of the defect's structures and on the perfect cell, with the atoms held. Those are the states that were stable in r²SCAN or might become so, and the hybrid hasn't tested any other charge. The valence-band top is the perfect cell's highest level, moved by r²SCAN's step from its k-point to the true top, and the gap of 1.6 eV is HSE06's by our DFT code. These values leave out spin–orbit coupling, which narrows the ground state's gap by 0.03 eV.", "As the Fermi level rises through the gap, the defect's charge goes from 0 to −1, then −2. (0/−1) lies 0.55 eV above the valence-band top and 1.05 eV below the conduction-band bottom. (−1/−2) lies 1.10 eV above the valence-band top and 0.51 eV below the conduction-band bottom. No positive state was found to be stable in the gap.", "Counting from the valence-band top, the study from r²SCAN's energies, in the same gap, has (0/−1) not settled; (−1/−2) at 1.50 eV.", "At a charge of −2, it has 4 S at 2.44 Å and 6 Cu at 2.76 to 2.80 Å, where W had 4 S at 2.26 Å and 6 Cu at 2.72 Å. At a charge of −1, with one unpaired electron and 53% of the atoms' spin on six Cu and one S, it has 4 S at 2.43 Å and 6 Cu at 2.79 Å, where W had 4 S at 2.26 Å and 6 Cu at 2.72 Å. At a charge of 0, with two unpaired electrons, it has 4 S at 2.42 Å and 6 Cu at 2.78 to 2.81 Å, where W had 4 S at 2.26 Å and 6 Cu at 2.72 Å.", "The remaining notes are on the crystal's structure and ground state.", "Learned potentials relaxed some other structures of this formula and put them higher, and DFT didn't calculate them, so one may still be lower."]}, "run_times": {"this_property": ["Our DFT code, r²SCAN single point (16 atoms, 3×3×3 k-mesh): 11 s on 4 vCPUs (AMD EPYC).", "Our DFT code, HSE06 single point (16 atoms, 4×4×4 k-mesh): 38 s on 16 vCPUs (AMD EPYC).", "Our DFT code, r²SCAN single point with band energies (16 atoms, 4×4×4 k-mesh, bands at 4 k-points): 13 s on 4 vCPUs (AMD EPYC).", "Our DFT code, r²SCAN DFPT Γ-point phonons, permittivity and Born charges with their ground state (16 atoms, 5×5×5 k-mesh, further k-points of its own for the field's response): 98 s on 16 vCPUs (AMD EPYC).", "pydefect, finite-size charge corrections, 19 runs: 2 to 3 s each on 4 vCPUs (AMD EPYC), summing to 44 s.", "Its runs, timed or not, include those on the perfect crystal, and the semilocal search for the defect's structures."]}}